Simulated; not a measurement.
{"series": "Adatoms on Cu(111) with Ge in a quarter of its top layer", "what_changes": "the adatom", "about": "These values are gathered from the members' own records, and the series may have further members that aren't given here. A pair of members is compared in the methods that have both. The methods disagree on it if two put it in opposite orders, each by more than any stated margin, and it's otherwise too close to tell if one is within that margin. Signs are counted likewise. A percentage is null where the mean size is within the margin. Agreement between methods doesn't show that they're right.", "quantities": [{"quantity": "barrier for hopping, in the easiest direction, in eV", "methods_and_checks": ["Plane-wave PAW in the DFT code. Sites and paths were searched on a learned potential that was corrected to each member's first method, and were converged in every semilocal one, while any hybrid's values are single points. A barrier for hopping is the highest saddle on the lowest route that was found from the adatom's lowest site to a copy of it, less that site's energy. On flat faces, mostly of metals, r²SCAN+rVV10's barriers have a median error of 26% against 87 measurements, which misses our mark of 20%. No strained, capped, alloyed or partly covered metal was among them."], "members": [{"member": "Co", "r²SCAN+rVV10": 0.063, "PBEsol": 0.184, "RPBE": 0.09}, {"member": "Cu", "r²SCAN+rVV10": 0.108, "PBEsol": 0.124, "RPBE": 0.103}, {"member": "Mo", "r²SCAN+rVV10": 0.069, "PBEsol": 0.108, "RPBE": 0.123}, {"member": "Ru", "note": "Its own record lists a doubt.", "r²SCAN+rVV10": 0.294, "PBEsol": 0.366, "RPBE": 0.362}, {"member": "W", "note": "Its own record lists a doubt, and the adatom is only metastable on the surface. A rearranged structure has an adsorption energy of -5.82 eV in r²SCAN+rVV10.", "r²SCAN+rVV10": 0.089, "PBEsol": 0.079, "RPBE": 0.096}], "agreement": {"margin": 0.02, "all methods": {"on_each_member's_sign": {"agree": 5, "disagree": 0}, "on_each_pair's_order": {"agree": 4, "disagree": 3, "too_close_to_tell": 3}}, "PBEsol against r²SCAN+rVV10": {"on_each_member's_sign": {"agree": 5, "disagree": 0}, "on_each_pair's_order": {"agree": 4, "disagree": 2, "too_close_to_tell": 4}, "mean_difference": 0.0476, "mean_absolute_difference_as_percent_of_the_mean_size": 41.4, "mean_absolute_difference_in_changes_between_members_as_percent_of_their_mean_size": 63.5}, "RPBE against r²SCAN+rVV10": {"on_each_member's_sign": {"agree": 5, "disagree": 0}, "on_each_pair's_order": {"agree": 4, "disagree": 0, "too_close_to_tell": 6}, "mean_difference": 0.0302, "mean_absolute_difference_as_percent_of_the_mean_size": 25.8, "mean_absolute_difference_in_changes_between_members_as_percent_of_their_mean_size": 38.5}}}, {"quantity": "barrier for exchange with a surface atom, in eV", "methods_and_checks": ["Plane-wave PAW in the DFT code. Sites and paths were searched on a learned potential that was corrected to each member's first method, and were converged in every semilocal one, while any hybrid's values are single points. In an exchange the adatom takes a surface atom's place, and that atom becomes the adatom. On flat faces, mostly of metals, r²SCAN+rVV10's barriers have a median error of 26% against 87 measurements, which misses our mark of 20%. No strained, capped, alloyed or partly covered metal was among them."], "members": [{"member": "Co", "PBEsol": 0.479, "RPBE": 0.346}, {"member": "Ru", "note": "Its own record lists a doubt.", "r²SCAN+rVV10": 0.369, "PBEsol": 0.344, "RPBE": 0.224}, {"member": "W", "note": "Its own record lists a doubt, and the adatom is only metastable on the surface. A rearranged structure has an adsorption energy of -5.82 eV in r²SCAN+rVV10.", "r²SCAN+rVV10": 0.151, "PBEsol": 0.082}], "agreement": {"margin": 0.02, "all methods": {"on_each_member's_sign": {"agree": 3, "disagree": 0}, "on_each_pair's_order": {"agree": 2, "disagree": 0}}, "RPBE against PBEsol": {"on_each_member's_sign": {"agree": 2, "disagree": 0}, "on_each_pair's_order": {"agree": 1, "disagree": 0}, "mean_difference": -0.127, "mean_absolute_difference_as_percent_of_the_mean_size": 30.7, "mean_absolute_difference_in_changes_between_members_as_percent_of_their_mean_size": 9.6}, "r²SCAN+rVV10 against PBEsol": {"on_each_member's_sign": {"agree": 2, "disagree": 0}, "on_each_pair's_order": {"agree": 1, "disagree": 0}, "mean_difference": 0.047, "mean_absolute_difference_as_percent_of_the_mean_size": 22.1, "mean_absolute_difference_in_changes_between_members_as_percent_of_their_mean_size": 16.8}}}, {"quantity": "adsorption energy, in eV", "methods_and_checks": ["Plane-wave PAW in the DFT code. Sites and paths were searched on a learned potential that was corrected to each member's first method, and were converged in every semilocal one, while any hybrid's values are single points. An adsorption energy is from the clean slab and the free atom, and is negative where the atom binds. Against 26 measured adsorption energies of metal atoms, nearly all on metals, r²SCAN+rVV10's median error is 26% (0.53 eV; always guessing the measured median gives 15%), and it binds too strongly in 21. That misses our mark of 10%."], "members": [{"member": "Co", "r²SCAN+rVV10": -2.845, "PBEsol": -3.245, "RPBE": -2.241}, {"member": "Cu", "r²SCAN+rVV10": -2.871, "PBEsol": -2.866, "RPBE": -2.101}, {"member": "Mo", "r²SCAN+rVV10": -2.265, "PBEsol": -2.716, "RPBE": -1.874}, {"member": "Ru", "note": "Its own record lists a doubt.", "r²SCAN+rVV10": -3.421, "PBEsol": -4.233, "RPBE": -3.025}, {"member": "W", "note": "Its own record lists a doubt, and the adatom is only metastable on the surface. A rearranged structure has an adsorption energy of -5.82 eV in r²SCAN+rVV10.", "r²SCAN+rVV10": -2.903, "PBEsol": -3.548, "RPBE": -2.548}], "agreement": {"margin": 0.02, "all methods": {"on_each_member's_sign": {"agree": 5, "disagree": 0}, "on_each_pair's_order": {"agree": 9, "disagree": 1}}, "PBEsol against r²SCAN+rVV10": {"on_each_member's_sign": {"agree": 5, "disagree": 0}, "on_each_pair's_order": {"agree": 9, "disagree": 1}, "mean_difference": -0.461, "mean_absolute_difference_as_percent_of_the_mean_size": 16.2, "mean_absolute_difference_in_changes_between_members_as_percent_of_their_mean_size": 79.3}, "RPBE against r²SCAN+rVV10": {"on_each_member's_sign": {"agree": 5, "disagree": 0}, "on_each_pair's_order": {"agree": 9, "disagree": 1}, "mean_difference": 0.503, "mean_absolute_difference_as_percent_of_the_mean_size": 17.6, "mean_absolute_difference_in_changes_between_members_as_percent_of_their_mean_size": 44.0}}}]}